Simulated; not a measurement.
{"formula": "La2AgAu3Sn4", "space_group": "P-4m2", "property": "Bader charges", "method": {"name": "r²SCAN, with Bader's analysis of the density", "program": "our DFT code", "known_error": "In our tests on over 100 crystals, our DFT code's and VASP's mean charges of an element differed by 0.01 e in the median, and by about 0.3 e at most, in perchlorates, where our DFT code's match a calculation with all the electrons."}, "notes": ["Sites are numbered by element in the order of the structure's list, and are given only where an element's atoms differ by 0.05 e or more.", "A Bader charge is not an oxidation state: in a salt it's usually smaller, and in an alloy it also counts how the atoms share the space.", "Our own script averages the atoms' charges, and gives any maximum of the density on a bond between two like atoms of a non-metal or metalloid to those atoms.", "Electrons between the atoms, as in an electride, count as an atom's unless the density has a maximum there.", "The values leave out spin–orbit coupling."], "values": {"mean_charges_e": {"La": 1.6, "Ag": -0.41, "Au": -1.14, "Sn": 0.15}, "charges_of_unlike_sites_e": {"Au1": -0.99, "Au2": -1.21, "Sn1": 0.27, "Sn2": 0.27, "Sn3": 0.03}, "mean_basin_volumes_Å3": {"La": 24.6, "Ag": 21.4, "Au": 26.8, "Sn": 23.4}}, "structure": {"cell": {"a": 4.619, "c": 11.468}, "sites": [["La", "2g", 0, 0.5, 0.2387], ["Ag", "1a", 0, 0, 0], ["Au", "1b", 0.5, 0.5, 0], ["Au", "2g", 0, 0.5, 0.6378], ["Sn", "1c", 0.5, 0.5, 0.5], ["Sn", "1d", 0, 0, 0.5], ["Sn", "2g", 0, 0.5, 0.8686]], "relaxed_in": "r²SCAN", "starting_structure": "a calculated one from the Alexandria database"}, "ground_state": {"method": "r²SCAN", "program": "our DFT code", "energy_above_hull_meV_per_atom": 1, "magnetic_order": "none"}, "run_times": {"this_property": ["Our DFT code, r²SCAN single point with Bader charges (10 atoms, 384 k-points): 47 s on 4 vCPUs (AMD EPYC)."]}}